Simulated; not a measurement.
{"formula": "Ca2Rh3Ir", "space_group": "R-3m", "property": "relaxed structure and formation energy", "method": {"name": "r²SCAN", "program": "dft", "known_error": "On alloys and other crystals with few anions or none in our tests, it missed measured formation enthalpies by 0.05 eV per atom and volumes by 1.5% on average. Its competing phases and elements may have used any of our builds. Put on one zero, their energies agreed within 0.13 meV per atom in nine of ten, but about one magnetic run in fifty ended in another state."}, "notes": ["A learned potential took the relaxation's first steps, and DFT finished it. No distortion of lower symmetry was looked for, except any that an order of spins or orbitals brings, so the crystal may be unstable against one.", "The values with spin–orbit coupling rest on a further run, with no atom moved and the spins started along c. All the others leave it out.", "The hull is built from a list of measured and predicted phases of these elements, in the same method. Most of those were relaxed by a learned potential and then loosely by DFT, which in a few left the potential's cell as it was.", "In our tests the cohesive energies of 22 transition metals missed by 0.4 eV per atom on average, and a compound carries its elements' errors in proportion.", "The states at the Fermi level are averaged over about 0.1 eV.", "The formation energy is relative to fcc Ca, fcc Rh and fcc Ir."], "caution": "Some of these results are doubtful; see the notes after them.", "values": {"formation_energy_eV_per_atom": -0.469, "energy_above_hull_meV_per_atom": 7, "cohesive_energy_eV_per_atom": 5.07, "band_gap_eV": 0.0, "states_at_fermi_level_per_eV_per_atom": 0.78, "unenhanced_sommerfeld_coefficient_mJ_per_K2_per_mol_of_atoms": 1.83, "density_g_per_cm3": 9.11, "volume_Å3_per_atom": 17.64, "magnetic_order": "ferromagnetic", "kind_of_order_is_decided_in_this_method": false, "net_moment_μB_per_formula_unit": 0.73, "formation_energy_with_spin_orbit_eV_per_atom": -0.473, "band_gap_with_spin_orbit_eV": 0.0, "dimensions_of_bonding": 3, "is_polar": false, "nearest_neighbours_Å": {"Rh–Ir": 2.64, "Ca–Rh": 3.08}, "neighbours": {"Ca": "9 Rh (3 at 3.08 and 6 at 3.12 Å), 3 Ir at 3.13 Å and 4 Ca (1 at 3.24 and 3 at 3.26 Å)", "Rh": "2 Ir at 2.64 Å, 4 Rh at 2.67 Å and 6 Ca (2 at 3.08 and 4 at 3.12 Å) [icosahedron]", "Ir": "6 Rh at 2.64 Å and 6 Ca at 3.13 Å [icosahedron]"}, "lowest_mixture_of_other_formulas": [{"formula": "CaRh2", "space_group": "P6_3/mmc", "share_of_atoms": 0.75, "formation_energy_eV_per_atom": -0.448, "structure_is_by_analogy": true}, {"formula": "CaIr2", "space_group": "P6_3/mmc", "share_of_atoms": 0.25, "formation_energy_eV_per_atom": -0.545, "structure_is_by_analogy": true}], "energy_above_that_mixture_meV_per_atom": 3}, "structure": {"cell": {"a": 5.339, "c": 12.863}, "sites": [["Ca", "6c", 0, 0, 0.3742], ["Rh", "9d", 0.5, 0, 0.5], ["Ir", "3a", 0, 0, 0]], "relaxed_in": "r²SCAN", "before_relaxation": {"source": "a calculated one from the Alexandria database", "space_group": "R-3m", "cell": {"a": 5.389, "c": 12.95}, "sites": [["Ca", "6c", 0, 0, 0.3742], ["Rh", "9d", 0.5, 0, 0.5], ["Ir", "3a", 0, 0, 0]]}}, "notes_on_the_results": {"notes": ["The crystal lies 7 meV per atom above another structure of this formula, one built by analogy with a form of Ca₂IrAl₃, in space group P6_3/mmc. That structure has a formation energy of −0.476 eV per atom and 17.5 Å³ per atom, and is listed with 12 atoms in its primitive cell. On its own mesh of k-points, that structure's gap is zero in r²SCAN.", "The relaxed crystal is itself among the listed phases, one from Alexandria.", "The magnetic order is undecided, since the lowest states are too close to rank with confidence. DFT often gives a metal weak moments that the real one lacks, so this one's may not be real.", "Its states at the Fermi level have no value with spin–orbit coupling, since the ground state and the further runs with it and without it don't all have the same net moment, which may or may not be the coupling's doing."]}, "run_times": {"relaxation_and_ground_state": ["The learned potential PET-MAD, first guess at the structure, which DFT may not use (6 atoms): 12 s on 4 vCPUs (AMD EPYC).", "r²SCAN single point, 8 runs: from 6 s (6 atoms, 108 k-points, spin-polarised) to 42 s (12 atoms, 200 k-points, spin-polarised, light settings) on 4 vCPUs (AMD EPYC), summing to 2.3 min.", "r²SCAN single point, 2 runs (12 atoms, spin-polarised, light settings): 16 s (200 k-points) and 25 s (216 k-points) on 16 vCPUs (AMD EPYC).", "r²SCAN relaxation, 2 runs (6 atoms, 7×7×7 k-mesh, spin-polarised, 5 steps): 8 to 13 s each on 16 vCPUs (AMD EPYC).", "r²SCAN single point with band energies (6 atoms, 1,024 k-points, bands at 209 k-points, spin-polarised): 14 s on 16 vCPUs (AMD EPYC).", "r²SCAN single point with density of states (6 atoms, 6×6×6 k-mesh, 12×12×12 k-mesh for the density of states, spin-polarised): 11 s on 16 vCPUs (AMD EPYC).", "r²SCAN+SOC single point with density of states (6 atoms, 6×6×6 k-mesh, 12×12×12 k-mesh for the density of states): 28 s on 16 vCPUs (AMD EPYC).", "Together these used 41 vCPU-minutes."]}}